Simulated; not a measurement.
{"formula": "InPSeS3", "space_group": "P1", "property": "large polarons", "method": {"name": "r²SCAN+rVV10, by Fröhlich's model and Feynman's solution of it, from the band masses, the Born charges and the vibrations at Γ, with the response to a field in r²SCAN", "program": "dft", "known_error": "In our tests on six simple semiconductors and halides, the electrons' coupling lay within 20% of the value that follows from measurements in five (listed by Devreese, arXiv:cond-mat/0004497) and was half of it in CuCl (whose measured phonon we took from memory), and holes, edges of d or f bands and compounds of Pb, Bi or Po weren't tested."}, "notes": ["Spin–orbit coupling is left out. Where an edge is made of the levels of In or Se, other than s levels, it can change that carrier's mass severalfold, and the other values change with the mass.", "Masses are in electron masses, at the polar phonons' energy from each band edge, and α is the Fröhlich coupling. The model leaves out short-range forces, which can trap a carrier whatever its α.", "Here k is in the reciprocal vectors of the cell that is given.", "The remaining notes are on the crystal's structure and ground state.", "The gap in r²SCAN+rVV10 is typically 20 to 30% too narrow, by our tests."], "values": {"electron_frohlich_coupling": 1.7, "electron_polaron_binding_meV": 46, "electron_polaron_mass_m_e": 1.6, "hole_frohlich_coupling": 1.41, "hole_polaron_binding_meV": 38, "hole_polaron_mass_m_e": 1.0, "mean_longitudinal_polar_phonon_meV": 26}, "structure": {"cell": {"a": 5.692, "b": 5.763, "c": 6.046, "alpha": 117.24, "beta": 117.59, "gamma": 90.48}, "sites": [["In", "1a", 0, 0, 0], ["P", "1a", 0.2583, 0.7604, 0.5043], ["Se", "1a", 0.8713, 0.4353, 0.2512], ["S", "1a", 0.1811, 0.1072, 0.7406], ["S", "1a", 0.3733, 0.835, 0.2628], ["S", "1a", 0.5641, 0.6363, 0.7363]], "relaxed_in": "r²SCAN+rVV10", "starting_structure": "a calculated one from the Open Quantum Materials Database"}, "ground_state": {"method": "r²SCAN+rVV10", "program": "dft", "energy_above_hull_meV_per_atom": 26, "magnetic_order": "none"}, "notes_on_the_results": {"notes": ["ε∞ is 5.63 and ε₀ is 8.98, and 1/ε∞ − 1/ε₀, as a mean over directions, is 0.0657. The longitudinal polar modes that screen most lie between 11 and 69 meV. One mean stands for them only roughly.", "Electrons, at the zone-boundary point k = (0, 0, 0.5): the conductivity mass is 1.1, and α uses ⟨√m⟩² = 1.2. Summed over the polar modes, α is 1.70, and with a mean phonon of 26 meV the length √(ħ/2mω) is 11.1 Å. The polaron is bound by 46.1 meV, and its mass is 1.6. Another valley at Γ, 0.07 eV further from the gap, is left out.", "Holes, at the zone-boundary point k = (0.5, −0.5, 0): the conductivity mass is 0.77, and α uses ⟨√m⟩² = 0.80. Summed over the polar modes, α is 1.41, and with a mean phonon of 26 meV the length √(ħ/2mω) is 13.4 Å. The polaron is bound by 37.9 meV, and its mass is 1.0."]}, "run_times": {"this_property": ["r²SCAN+rVV10 finite-difference Γ-point phonons with their ground state (6 atoms, 5×5×5 k-mesh): 2.1 min on 16 vCPUs (Intel Xeon).", "r²SCAN DFPT permittivity and Born charges with their ground state (6 atoms, 5×5×5 k-mesh, further k-points of its own for the field's response): 13 s on 16 vCPUs (AMD EPYC).", "r²SCAN+rVV10 single point with band energies, 2 runs (6 atoms, 4×4×4 k-mesh, bands at 189 k-points): 8 to 13 s each on 16 vCPUs (Intel Xeon).", "r²SCAN+rVV10 single point with band energies, 5 runs (6 atoms, 4×4×4 k-mesh): from 15 s (bands at 15 k-points) to 17 s (bands at 29 k-points) on 4 vCPUs (Intel Xeon), summing to 79 s.", "Together these used 48 vCPU-minutes."]}}